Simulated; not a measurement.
{"material": "amorphous Si₅₅Mg₃₅Zr₁₀ oxide", "family": "silicate glasses and oxynitrides", "design": {"base": "Si", "second": "Zr", "second_percent": 10, "third": "Mg", "third_percent": 35, "fourth": null, "fourth_percent": 0, "nitrogen": 0}, "nominal_atomic_percent": {"Mg": 13.21, "O": 62.26, "Si": 20.75, "Zr": 3.77}, "method": "One cell of this glass, which learned potentials quenched from the melt and DFT then relaxed. One cell's values scatter about the glass's. Springs kept the hot anions from pairing. So fast a quench leaves more disorder than a real glass has, and the composition may really crystallise or unmix. VASP then calculated the cells in r²SCAN+rVV10 at one k-point, without spin. A cell counts as relaxed if no force is over 0.15 eV/Å. A learned potential proposes how the ions follow a strain or a field, and directions in which it slides are pinned. That can leave one cell's modulus a fifth too high. The moduli are Voigt's averages, an upper bound. Neighbours are counted within 1.32 times the cation's usual distance to its three nearest anions, and their means are over the cations. The mean bond length averages each kind of bond's median. The formation energy is from the elements' crystals and molecules, whose runs had their own cutoff and k-meshes, with no correction. The electrons' responses are plain r²SCAN's. The spectrum is of independent electrons on a finer mesh, with the empty bands raised by HSE06's shift. Tauc's line is fitted where α is 30,000 to 200,000 per cm, and no gap is given where it ends well below the cells' lowest transitions. The index is at 633 nm, from ε∞ in a finite field, with that spectrum's dispersion.", "check_against_measurements": {"summary": "Against measurements on dense films and bulk glasses of oxides and oxynitrides, this method's mean error, and its root-mean-square error in a change, were: density 1% low and 5% (45 cases); Young's modulus 18% low and 21% (29 cases); index 1% high and 3% (34 cases); dielectric constant κ 3% low and 37% (76 cases); Tauc gap 13% low and 23% (31 cases, and 1 with no value). Over amorphous materials of all sorts, they were 1% high and 2% for 50 bond lengths, and 1% high and 13% for 53 coordination numbers. No formation energy or thermal conductivity was compared.", "properties": {"density": {"bar": "met", "least_change_taken_as_resolved": "12%"}, "Young's modulus": {"bar": "missed, with an error in a change of 21% (23% among films), against a bar of 11% and 64% for predicting no change", "least_change_taken_as_resolved": "26%"}, "refractive index": {"bar": "missed, with an error in a change of 4.1% among films, against a bar of 3.5% and 19% for predicting no change", "least_change_taken_as_resolved": "7%"}, "dielectric constant κ": {"bar": "missed, with an error in a change of 37% (45% among films), against a bar of 15% and 90% for predicting no change", "least_change_taken_as_resolved": "57%"}, "Tauc gap": {"bar": "missed, with an error in a change of 23%, against a bar of 9% and 39% for predicting no change", "least_change_taken_as_resolved": "26%"}, "mean bond length": {"bar": "missed, with an error in a change of 2.7% among films, against a bar of 2% and 22% for predicting no change", "least_change_taken_as_resolved": "4%"}, "mean coordination number": {"bar": "missed, with an error in a change of 13% (15% among films), against a bar of 10% and 69% for predicting no change", "least_change_taken_as_resolved": "17%"}}}, "atoms_in_the_cell": {"Mg": 13, "O": 61, "Si": 20, "Zr": 4}, "density_g_per_cm3": 2.917, "youngs_modulus_gpa": 96.937, "mean_coordination": 4.486, "mean_bond_length_angstrom": 1.842, "formation_energy_ev_per_atom": -3.033, "static_dielectric_constant": 7.004, "refractive_index": 1.623, "tauc_gap_ev": 5.938, "bulk_modulus_gpa": 74.552, "shear_modulus_gpa": 37.769, "electronic_dielectric_constant": 2.591, "hse06_gap_between_levels_at_gamma_ev": 5.625, "failures": [], "structure_from_the_learned_potential": {"cubic_cell_side_angstrom": 10.832, "positions_angstrom": {"Mg": [[3.22, 10.049, 1.084], [6.2, 5.752, 5.776], [10.009, 10.34, 3.372], [7.186, 6.338, 3.047], [9.116, 0.041, 9.112], [0.383, 4.735, 7.431], [3.953, 1.916, 2.218], [2.168, 7.211, 0.945], [10.702, 7.523, 9.814], [9.774, 5.09, 4.246], [6.256, 2.0, 7.058], [10.393, 1.935, 4.925], [6.564, 0.517, 0.659]], "O": [[2.502, 5.277, 1.539], [7.617, 3.11, 2.396], [6.802, 2.013, 4.728], [4.975, 0.409, 6.668], [2.181, 3.042, 2.987], [6.155, 10.207, 4.271], [3.072, 10.199, 4.266], [8.93, 3.829, 8.206], [0.254, 4.928, 2.731], [4.715, 2.15, 8.738], [4.59, 0.501, 0.115], [9.398, 4.921, 0.676], [4.358, 1.542, 4.168], [10.128, 5.457, 6.01], [9.988, 7.958, 6.179], [0.382, 3.899, 9.3], [5.783, 7.453, 10.165], [3.737, 2.968, 0.36], [0.628, 9.372, 4.358], [9.236, 0.33, 5.048], [6.641, 7.492, 4.482], [2.41, 8.55, 2.377], [0.455, 2.985, 6.523], [9.864, 10.149, 7.401], [1.269, 8.17, 8.208], [2.01, 5.974, 6.982], [6.981, 4.758, 4.274], [10.091, 6.376, 8.382], [9.014, 9.539, 1.949], [9.105, 6.359, 2.895], [3.04, 4.131, 8.792], [3.811, 7.237, 8.455], [4.353, 5.937, 5.689], [2.204, 5.281, 4.339], [7.788, 10.298, 10.529], [7.31, 5.342, 9.597], [2.172, 1.72, 8.293], [3.609, 2.752, 6.42], [4.909, 9.525, 8.764], [0.188, 6.99, 0.942], [6.496, 4.033, 7.256], [7.866, 6.18, 7.094], [8.972, 2.478, 10.458], [5.865, 1.063, 2.326], [2.371, 0.779, 1.794], [2.359, 7.751, 5.081], [7.682, 9.326, 6.149], [1.809, 6.23, 9.817], [2.912, 9.898, 6.929], [6.305, 2.415, 10.726], [6.751, 5.727, 1.169], [7.846, 0.842, 7.43], [10.086, 9.356, 10.214], [3.433, 8.476, 10.783], [0.932, 2.776, 0.779], [9.124, 3.294, 4.505], [1.014, 0.613, 6.239], [8.266, 7.647, 0.093], [5.195, 8.663, 6.252], [10.415, 1.569, 8.574], [0.098, 1.336, 3.072]], "Si": [[1.246, 1.89, 2.098], [6.434, 8.894, 5.217], [4.476, 8.197, 9.592], [7.607, 3.29, 4.015], [10.113, 5.922, 1.711], [4.512, 9.757, 7.214], [5.844, 0.916, 3.909], [3.397, 2.802, 7.989], [2.85, 6.229, 5.506], [1.86, 4.657, 2.909], [0.785, 1.721, 7.443], [8.824, 9.233, 0.403], [7.045, 6.619, 10.669], [8.595, 10.633, 6.435], [4.77, 2.005, 10.373], [2.245, 6.875, 8.371], [2.145, 8.935, 3.913], [9.502, 6.627, 6.909], [7.64, 4.812, 8.043], [9.875, 2.997, 9.26]], "Zr": [[3.182, 0.8, 5.675], [0.644, 9.234, 6.533], [2.041, 4.134, 10.556], [7.727, 3.792, 0.606]]}}, "structure_relaxed_by_dft": {"cubic_cell_side_angstrom": 10.809, "positions_angstrom": {"Mg": [[3.208, 10.033, 1.062], [6.184, 5.727, 5.771], [9.981, 10.311, 3.371], [7.158, 6.314, 3.045], [9.101, 0.04, 9.105], [0.375, 4.737, 7.422], [3.954, 1.921, 2.206], [2.177, 7.19, 0.948], [10.702, 7.507, 9.795], [9.758, 5.083, 4.238], [6.262, 1.997, 7.038], [10.384, 1.919, 4.919], [6.56, 0.506, 0.649]], "O": [[2.507, 5.261, 1.543], [7.611, 3.089, 2.396], [6.794, 1.998, 4.728], [4.972, 0.428, 6.63], [2.161, 3.024, 2.995], [6.143, 10.172, 4.254], [3.092, 10.173, 4.256], [8.898, 3.818, 8.203], [0.246, 4.91, 2.715], [4.707, 2.144, 8.702], [4.584, 0.487, 0.107], [9.383, 4.916, 0.645], [4.356, 1.554, 4.149], [10.096, 5.447, 6.004], [9.968, 7.949, 6.153], [0.384, 3.893, 9.272], [5.771, 7.464, 10.172], [3.728, 2.955, 0.347], [0.639, 9.359, 4.34], [9.22, 0.319, 5.046], [6.626, 7.467, 4.48], [2.431, 8.518, 2.373], [0.457, 2.994, 6.512], [9.849, 10.119, 7.401], [1.28, 8.161, 8.181], [2.004, 5.955, 6.973], [6.962, 4.736, 4.272], [10.067, 6.371, 8.369], [8.985, 9.522, 1.948], [9.073, 6.335, 2.883], [3.045, 4.145, 8.771], [3.822, 7.215, 8.433], [4.344, 5.927, 5.67], [2.178, 5.267, 4.339], [7.772, 10.259, 10.494], [7.278, 5.336, 9.577], [2.162, 1.734, 8.303], [3.56, 2.759, 6.391], [4.906, 9.521, 8.742], [0.198, 6.983, 0.949], [6.467, 4.027, 7.236], [7.838, 6.177, 7.084], [8.959, 2.452, 10.451], [5.865, 1.057, 2.314], [2.377, 0.778, 1.79], [2.347, 7.737, 5.086], [7.653, 9.303, 6.159], [1.801, 6.224, 9.799], [2.898, 9.913, 6.923], [6.298, 2.408, 10.695], [6.728, 5.706, 1.174], [7.833, 0.843, 7.432], [10.08, 9.333, 10.196], [3.407, 8.463, 10.743], [0.928, 2.771, 0.773], [9.118, 3.284, 4.51], [1.008, 0.627, 6.217], [8.259, 7.62, 0.098], [5.165, 8.651, 6.237], [10.391, 1.563, 8.553], [0.09, 1.32, 3.064]], "Si": [[1.24, 1.878, 2.09], [6.414, 8.87, 5.214], [4.471, 8.192, 9.568], [7.6, 3.272, 4.017], [10.089, 5.908, 1.699], [4.5, 9.761, 7.195], [5.837, 0.906, 3.898], [3.387, 2.811, 7.967], [2.836, 6.21, 5.501], [1.851, 4.641, 2.906], [0.786, 1.728, 7.433], [8.811, 9.204, 0.4], [7.026, 6.605, 10.654], [8.579, 10.605, 6.437], [4.764, 1.991, 10.336], [2.252, 6.862, 8.354], [2.158, 8.912, 3.904], [9.474, 6.626, 6.897], [7.613, 4.804, 8.029], [9.854, 2.987, 9.25]], "Zr": [[3.166, 0.82, 5.639], [0.649, 9.221, 6.507], [2.038, 4.129, 10.533], [7.712, 3.779, 0.608]]}}, "run_times": ["melt and quench on the learned potential PET-MAD-S 1.6 (with VASP's single points, to correct its pressure), 6 runs (98 to 103 atoms): 3,268 to 10,056 s each on 4 vCPUs (AMD EPYC, Intel Xeon).", "r²SCAN+rVV10 relaxation in VASP, 6 runs (98 to 103 atoms): 189 to 374 s each on 16 vCPUs (AMD EPYC).", "r²SCAN response to a field in VASP, 4 runs (98 to 101 atoms): 616 to 1,595 s each on 16 vCPUs (AMD EPYC, Intel Xeon).", "r²SCAN response to a field in VASP (again, by damped steps, as the Born charges had missed their sum rule) (101 atoms): 1,040 s on 16 vCPUs (Intel Xeon).", "r²SCAN+rVV10 force constants in VASP, 4 runs (98 to 101 atoms): 400 to 516 s each on 16 vCPUs (AMD EPYC, Intel Xeon).", "r²SCAN+rVV10 elastic constants in VASP, 6 runs (98 to 103 atoms): 715 to 997 s each on 16 vCPUs (AMD EPYC).", "HSE06 levels in VASP, 4 runs (98 to 101 atoms): 125 to 268 s each on 16 vCPUs (AMD EPYC, Intel Xeon).", "r²SCAN optical spectrum in VASP, 4 runs (98 to 101 atoms): 584 to 699 s each on 16 vCPUs (AMD EPYC)."]}